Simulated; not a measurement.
{"material": "HfRu on 3C-SiC(001)", "family": "contacts to silicon carbide", "design": {"semiconductor": "3C-SiC", "face": "(001)", "contact": "HfRu"}, "name": "HfRu on 3C-SiC(001)", "semiconductor": "3C-SiC", "semiconductor_face": "(001)", "contact": "HfRu", "contact_structure": "relaxed from COD 1538250", "contact_space_group": "Pm-3m", "spin": "none, so any magnetic order is left out", "terminating_element": null, "segregated_element": null, "method": "Periodic cells of alternating semiconductor and contact, each with two interfaces and its own orientation of the contact, which takes the strain. The learned potential PET-MAD chose each cell's endings and arrangement. Our DFT code then relaxed all but the semiconductor's middle in r²SCAN (PAW, 480 eV). A barrier joins r²SCAN's Fermi level to the bulk's HSE06 band edges through the electrostatic potential in that middle, with spin–orbit coupling in the valence edge. It and the interface energy are means of the cell's two interfaces. The interface energy is against the bulk semiconductor and the strained contact, whose strain energy is the learned potential's, at the chemical potentials given, which are in the middle of any range that is left free, and against the pure element for any added atoms. That with no reservoir has each cell at the potentials that favour it least, of those that the two crystals allow. A relaxation has settled once its forces are under 0.12 eV/Å and the next step promises under 0.03 eV, or once they are under 0.35 eV/Å and two steps have gained under 0.03 eV.", "check_against_measurements": {"summary": "This method failed its comparison with measurements on such contacts. Against 8 published barriers of cleanly laid or reacted contacts on bare 6H-SiC, it was 0.39 eV off (root mean square), and 0.18 eV too high on average. Seven more, on oxygen-covered 3C-SiC, were 0.71 eV too low. Over all 15, the difference between two contacts was 0.51 eV off, which is worse than the 0.41 eV of predicting none, and had the right sign in only 12 of 23 pairs that differ by 0.2 eV or more. Most compounds, and interface energies, are unchecked. The calculated gaps are 0.11 to 0.14 eV under the measured ones in Hara's thesis (Kyoto University). So these values are this method's, and aren't known to be a real contact's.", "properties": {}}, "notes": ["with one cell, the barrier is that of the arrangement found, and another search could give a different one", "every interface is clean and at 0 K; the search lets the outer 3 to 4 Å of each crystal mix, which for a reactive metal can take up most or all of the contact, as that may be only 11 Å thick", "the search is short and can miss the lowest arrangement, and the barriers have no image lowering or band bending", "the k-mesh is shifted to leave out the zone's centre, so states at a band's very edge aren't sampled; a negative barrier means that the Fermi level lies in the band, and its size is rough", "VASP supplied the band edges' small steps from the k-mesh to the true extrema, and the spin–orbit shift"], "electron_barrier_eV": 0.35, "hole_barrier_eV": 1.87, "hse06_band_gap_eV": 2.22, "interface_energy_J_per_m2": 1.69, "interface_energy_with_no_reservoir_J_per_m2": 1.89, "values_are": "means over the cells", "cells_without_a_result": 0, "barrier_standard_error_eV": 0.27, "barrier_standard_error_is": "from the 0.27 eV by which such a contact's cells usually scatter", "chemical_potentials_against_the_elements_eV": {"Si": -0.36, "C": -0.36, "Hf": -0.86, "Ru": -0.86}, "cells": [{"contact_face": "(110)", "contact_strains_percent": [1.1, -4.7], "area_angstrom2": 56.9, "formula": "C50Hf24Ru24Si54", "electron_barrier_eV": 0.35, "hole_barrier_eV": 1.87, "interface_energy_J_per_m2": 1.69, "rough_electron_barriers_at_the_semiconductors_upper_and_lower_faces_from_the_field_in_its_middle_eV": [0.14, 0.57], "k_mesh": [4, 4, 1], "largest_force_eV_per_angstrom": 0.214, "relaxation_settled": true, "thickest_mixed_layer_angstrom": 0.0, "contact_atoms": 48, "contact_atoms_over_3.6_angstrom_from_the_semiconductors": 32, "structure_from_the_learned_potential": {"lattice_angstrom": [[6.157, 0.0, 0.0], [0.0, 9.236, 0.0], [-1.545, 0.192, 33.419]], "species": ["Hf", "Hf", "Hf", "Ru", "Ru", "Hf", "Ru", "Ru", "Hf", "Hf", "Hf", "Hf", "Ru", "Ru", "Ru", "Ru", "C", "C", "Si", "Si", "Si", "Si", "Si", "Si", "C", "C", "C", "C", "C", "C", "Si", "Si", "Si", "Si", "Si", "Si", "C", "C", "C", "C", "C", "C", "Si", "Si", "Si", "Si", "Si", "Si", "C", "C", "C", "C", "C", "C", "Si", "Si", "Si", "Si", "Si", "Si", "C", "C", "C", "C", "C", "C", "Si", "Si", "Si", "Si", "Si", "Si", "C", "C", "C", "C", "C", "C", "Si", "Si", "Si", "Si", "Si", "Si", "C", "C", "C", "C", "C", "C", "Si", "Si", "Si", "Si", "Si", "Si", "C", "C", "C", "C", "C", "C", "Si", "Si", "Si", "Si", "Si", "Si", "C", "C", "C", "C", "C", "C", "Si", "Si", "Si", "Si", "Si", "Si", "Hf", "Hf", "Hf", "Hf", "Ru", "Ru", "Ru", "Ru", "Ru", "Ru", "Ru", "Ru", "Hf", "Hf", "Hf", "Hf", "Hf", "Hf", "Hf", "Hf", "Ru", "Ru", "Ru", "Ru", "Hf", "Hf", "Hf", "Hf", "Ru", "Ru", "Ru", "Ru"], "cartesian_positions_angstrom": [[6.157, 0.74, -12.758], [3.078, 0.74, -12.758], [3.078, 5.398, -12.76], [4.618, 3.066, -12.863], [1.54, 3.066, -12.863], [6.157, 5.398, -12.76], [1.54, 7.686, -12.679], [4.618, 7.686, -12.679], [3.08, 3.079, -10.643], [0.001, 3.079, -10.643], [3.077, 7.698, -10.447], [6.156, 7.698, -10.447], [1.538, 0.745, -10.235], [4.616, 0.745, -10.235], [1.542, 5.423, -10.229], [4.621, 5.423, -10.229], [4.618, 3.084, -9.062], [1.539, 3.084, -9.062], [6.156, 0.176, -8.292], [3.078, 0.176, -8.292], [3.078, 5.988, -8.289], [-0.001, 5.988, -8.289], [6.158, 3.082, -7.962], [3.079, 3.082, -7.962], [3.078, 7.7, -7.277], [0.001, 7.7, -7.277], [6.157, 1.526, -6.991], [3.078, 1.526, -6.991], [-0.0, 4.636, -6.99], [3.079, 4.636, -6.99], [1.54, 7.699, -6.108], [4.619, 7.699, -6.11], [1.539, 1.515, -5.929], [4.618, 1.514, -5.929], [4.618, 4.647, -5.928], [1.539, 4.646, -5.929], [1.539, 3.08, -4.884], [1.539, 6.198, -4.92], [1.539, -0.037, -4.92], [4.618, 3.08, -4.884], [4.617, 6.199, -4.92], [4.618, -0.038, -4.92], [3.079, 0.0, -3.81], [3.079, 3.079, -3.81], [3.079, 6.157, -3.81], [6.157, 0.0, -3.81], [6.157, 3.079, -3.81], [6.157, 6.157, -3.81], [3.079, 1.539, -2.721], [3.079, 4.618, -2.721], [3.079, 7.696, -2.721], [6.157, 1.539, -2.721], [6.157, 4.618, -2.721], [6.157, 7.696, -2.721], [4.618, 7.696, -1.633], [4.618, 1.539, -1.633], [4.618, 4.618, -1.633], [1.539, 7.696, -1.633], [1.539, 1.539, -1.633], [1.539, 4.618, -1.633], [4.618, 0.0, -0.544], [4.618, 3.079, -0.544], [4.618, 6.157, -0.544], [1.539, 0.0, -0.544], [1.539, 3.079, -0.544], [1.539, 6.157, -0.544], [0.0, 6.157, 0.544], [0.0, 0.0, 0.544], [0.0, 3.079, 0.544], [3.079, 6.157, 0.544], [3.079, 0.0, 0.544], [3.079, 3.079, 0.544], [0.0, 7.696, 1.633], [0.0, 1.539, 1.633], [0.0, 4.618, 1.633], [3.079, 7.696, 1.633], [3.079, 1.539, 1.633], [3.079, 4.618, 1.633], [1.539, 4.618, 2.721], [1.539, 7.696, 2.721], [1.539, 1.539, 2.721], [4.618, 4.618, 2.721], [4.618, 7.696, 2.721], [4.618, 1.539, 2.721], [1.539, 6.157, 3.81], [1.539, 0.0, 3.81], [1.539, 3.079, 3.81], [4.618, 6.157, 3.81], [4.618, 0.0, 3.81], [4.618, 3.079, 3.81], [3.079, 3.084, 4.903], [3.079, 6.144, 4.897], [3.079, 0.003, 4.889], [6.158, 3.084, 4.903], [6.158, 6.144, 4.897], [6.157, 0.002, 4.889], [3.078, 7.685, 5.967], [6.158, 7.685, 5.967], [3.079, 1.544, 5.984], [-0.001, 1.544, 5.983], [3.077, 4.617, 6.032], [6.156, 4.617, 6.031], [1.539, 7.694, 7.037], [4.618, 7.693, 7.036], [1.539, 1.54, 7.064], [4.618, 1.54, 7.065], [1.538, 4.612, 7.136], [4.617, 4.612, 7.136], [4.618, -0.01, 8.107], [1.54, 9.227, 8.106], [1.54, 3.046, 8.205], [4.618, 3.046, 8.205], [1.539, 6.176, 8.208], [4.618, 6.177, 8.208], [6.158, 9.069, 9.185], [3.079, 9.069, 9.185], [3.079, 6.563, 9.236], [6.158, 6.563, 9.235], [6.158, 2.933, 9.313], [3.079, 2.933, 9.313], [1.537, 1.038, 11.274], [4.616, 1.038, 11.274], [4.617, 5.447, 11.312], [1.538, 5.447, 11.312], [6.154, 7.867, 11.322], [3.076, 7.867, 11.323], [6.156, 3.268, 11.603], [3.078, 3.268, 11.604], [3.077, 0.919, 13.665], [6.155, 0.919, 13.665], [6.155, 5.586, 13.681], [3.076, 5.586, 13.681], [1.537, 7.871, 13.629], [4.615, 7.871, 13.629], [4.616, 3.243, 13.771], [1.538, 3.243, 13.771], [4.614, 0.915, 16.009], [4.614, 5.587, 16.009], [1.536, 0.915, 16.009], [1.536, 5.587, 16.009], [6.153, 3.25, 16.041], [6.154, 7.871, 16.021], [3.075, 3.25, 16.041], [3.075, 7.871, 16.021], [4.613, 7.873, 18.331], [4.615, 3.254, 18.301], [1.534, 7.873, 18.331], [1.536, 3.254, 18.301], [6.153, 0.932, 18.347], [6.153, 5.58, 18.347], [3.074, 0.932, 18.347], [3.074, 5.58, 18.347]]}, "structure_relaxed_in_r2scan": {"lattice_angstrom": [[6.157, 0.0, 0.0], [0.0, 9.236, 0.0], [-1.539, 0.088, 33.542]], "species": ["Hf", "Hf", "Hf", "Ru", "Ru", "Hf", "Ru", "Ru", "Hf", "Hf", "Hf", "Hf", "Ru", "Ru", "Ru", "Ru", "C", "C", "Si", "Si", "Si", "Si", "Si", "Si", "C", "C", "C", "C", "C", "C", "Si", "Si", "Si", "Si", "Si", "Si", "C", "C", "C", "C", "C", "C", "Si", "Si", "Si", "Si", "Si", "Si", "C", "C", "C", "C", "C", "C", "Si", "Si", "Si", "Si", "Si", "Si", "C", "C", "C", "C", "C", "C", "Si", "Si", "Si", "Si", "Si", "Si", "C", "C", "C", "C", "C", "C", "Si", "Si", "Si", "Si", "Si", "Si", "C", "C", "C", "C", "C", "C", "Si", "Si", "Si", "Si", "Si", "Si", "C", "C", "C", "C", "C", "C", "Si", "Si", "Si", "Si", "Si", "Si", "C", "C", "C", "C", "C", "C", "Si", "Si", "Si", "Si", "Si", "Si", "Hf", "Hf", "Hf", "Hf", "Ru", "Ru", "Ru", "Ru", "Ru", "Ru", "Ru", "Ru", "Hf", "Hf", "Hf", "Hf", "Hf", "Hf", "Hf", "Hf", "Ru", "Ru", "Ru", "Ru", "Hf", "Hf", "Hf", "Hf", "Ru", "Ru", "Ru", "Ru"], "cartesian_positions_angstrom": [[6.158, 0.739, -12.868], [3.079, 0.739, -12.868], [3.079, 5.403, -12.868], [4.618, 3.073, -12.97], [1.54, 3.073, -12.97], [6.157, 5.403, -12.868], [1.54, 7.688, -12.948], [4.618, 7.688, -12.948], [3.079, 3.07, -10.711], [0.0, 3.07, -10.711], [3.079, 7.694, -10.583], [6.157, 7.694, -10.583], [1.54, 0.657, -10.143], [4.618, 0.657, -10.143], [1.539, 5.483, -10.152], [4.618, 5.483, -10.152], [4.618, 3.084, -9.142], [1.54, 3.084, -9.142], [6.157, 0.124, -8.277], [3.079, 0.125, -8.277], [3.079, 6.026, -8.281], [0.0, 6.027, -8.281], [6.157, 3.08, -8.026], [3.079, 3.08, -8.026], [3.078, 7.692, -7.24], [0.0, 7.692, -7.238], [6.157, 1.533, -7.013], [3.078, 1.533, -7.013], [-0.001, 4.626, -7.01], [3.078, 4.626, -7.01], [1.54, 7.698, -6.092], [4.617, 7.699, -6.093], [1.539, 1.521, -5.95], [4.618, 1.52, -5.95], [4.618, 4.636, -5.946], [1.539, 4.636, -5.947], [1.539, 3.077, -4.881], [1.539, 6.187, -4.911], [1.539, -0.028, -4.909], [4.618, 3.076, -4.882], [4.618, 6.188, -4.911], [4.618, -0.028, -4.909], [3.079, 0.0, -3.81], [3.079, 3.079, -3.81], [3.079, 6.157, -3.81], [6.157, 0.0, -3.81], [6.157, 3.079, -3.81], [6.157, 6.157, -3.81], [3.079, 1.539, -2.721], [3.079, 4.618, -2.721], [3.079, 7.696, -2.721], [6.157, 1.539, -2.721], [6.157, 4.618, -2.721], [6.157, 7.696, -2.721], [4.618, 7.696, -1.633], [4.618, 1.539, -1.633], [4.618, 4.618, -1.633], [1.539, 7.696, -1.633], [1.539, 1.539, -1.633], [1.539, 4.618, -1.633], [4.618, 0.0, -0.544], [4.618, 3.079, -0.544], [4.618, 6.157, -0.544], [1.539, 0.0, -0.544], [1.539, 3.079, -0.544], [1.539, 6.157, -0.544], [0.0, 6.157, 0.544], [0.0, 0.0, 0.544], [0.0, 3.079, 0.544], [3.079, 6.157, 0.544], [3.079, 0.0, 0.544], [3.079, 3.079, 0.544], [0.0, 7.696, 1.633], [0.0, 1.539, 1.633], [0.0, 4.618, 1.633], [3.079, 7.696, 1.633], [3.079, 1.539, 1.633], [3.079, 4.618, 1.633], [1.539, 4.618, 2.721], [1.539, 7.696, 2.721], [1.539, 1.539, 2.721], [4.618, 4.618, 2.721], [4.618, 7.696, 2.721], [4.618, 1.539, 2.721], [1.539, 6.157, 3.81], [1.539, 0.0, 3.81], [1.539, 3.079, 3.81], [4.618, 6.157, 3.81], [4.618, 0.0, 3.81], [4.618, 3.079, 3.81], [3.078, 3.081, 4.9], [3.078, 6.14, 4.899], [3.078, 0.012, 4.895], [6.157, 3.082, 4.9], [6.157, 6.142, 4.898], [6.157, 0.01, 4.894], [3.078, 7.69, 5.959], [6.158, 7.69, 5.96], [3.08, 1.552, 5.995], [-0.001, 1.552, 5.991], [3.079, 4.609, 6.02], [6.156, 4.611, 6.018], [1.54, 7.7, 7.036], [4.618, 7.7, 7.035], [1.538, 1.542, 7.077], [4.619, 1.541, 7.08], [1.538, 4.619, 7.115], [4.618, 4.621, 7.117], [4.618, -0.004, 8.12], [1.54, 9.234, 8.119], [1.541, 3.064, 8.205], [4.618, 3.064, 8.205], [1.54, 6.173, 8.185], [4.618, 6.175, 8.186], [6.158, 8.972, 9.197], [3.079, 8.972, 9.198], [3.079, 6.566, 9.218], [6.158, 6.566, 9.218], [6.158, 3.05, 9.328], [3.079, 3.05, 9.329], [1.54, 0.931, 11.358], [4.618, 0.931, 11.358], [4.618, 5.376, 11.355], [1.54, 5.376, 11.355], [6.158, 7.76, 11.382], [3.079, 7.76, 11.382], [6.158, 3.169, 11.594], [3.079, 3.169, 11.594], [3.079, 0.841, 13.69], [6.158, 0.841, 13.69], [6.158, 5.478, 13.693], [3.079, 5.478, 13.693], [1.54, 7.774, 13.659], [4.618, 7.774, 13.659], [4.618, 3.16, 13.8], [1.54, 3.16, 13.8], [4.618, 0.824, 16.02], [4.618, 5.494, 16.023], [1.54, 0.824, 16.02], [1.54, 5.494, 16.023], [6.158, 3.158, 16.054], [6.158, 7.778, 16.014], [3.079, 3.158, 16.054], [3.079, 7.778, 16.014], [4.618, 7.778, 18.339], [4.618, 3.159, 18.331], [1.54, 7.778, 18.339], [1.54, 3.159, 18.331], [6.158, 0.846, 18.35], [6.158, 5.472, 18.347], [3.079, 0.846, 18.35], [3.079, 5.472, 18.347]]}}], "notes_on_the_results": {"notes": ["the search could add or remove atoms at the chemical potentials given, as if from a reservoir, and the interface energy includes what that gained; had the two crystals been their only source, with pure elements left over, the same cells would give 1.89 J/m², or less if those elements reacted in turn"]}, "run_times": ["structure search with the learned potential PET-MAD, 4 runs (120 to 152 atoms): 601 to 1,159 s each on 16 vCPUs (AMD EPYC).", "r²SCAN relaxation in our DFT code (152 atoms): 451 s on 16 vCPUs (Intel Xeon).", "r²SCAN single point in our DFT code (152 atoms): 1,342 s on 16 vCPUs (Intel Xeon)."]}